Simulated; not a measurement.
{"series": "Ions by the loss of H from SiH₃₋ₙ(SiH3)ₙ, in the gas", "what_changes": "the number of H ligands that SiH3 replaces, n", "about": "These values are gathered from the members' own records, and the series may have further members that aren't given here. A pair of members is compared in the methods that have both. The methods disagree on it if two put it in opposite orders, each by more than any stated margin, and it's otherwise too close to tell if one is within that margin. Signs are counted likewise. A percentage is null where the mean size is within the margin. Agreement between methods doesn't show that they're right.", "quantities": [{"quantity": "the threshold at 0 K of dissociative attachment, with the electron on what is lost, in eV", "methods_and_checks": ["A threshold is the least energy that an electron has to bring for the parts at rest, with no barrier or resonance calculated, and a negative one means that the step gives out energy. Single points in PySCF, in a triple-zeta basis with diffuse functions (quadruple zeta for CCSD(T)), on ωB97X-D3(BJ) structures, with a shared spin–orbit shift and, unless the value is vertical, zero-point energy. A member may never have been made. Each ion has the lowest form that any start reached. Other isomers weren't searched for, and may lie lower. Thresholds of attachment aren't checked against measurements."], "members": [{"member": "e⁻ + SiH3 → SiH2 + H⁻", "ωB97M-V": 2.05, "PBE0-D3(BJ)": 2.45, "r²SCAN-D4": 2.54, "B2GP-PLYP-D3(BJ)": 2.44, "CCSD(T)": 2.21}, {"member": "e⁻ + Si2H5 → SiH3SiH + H⁻", "ωB97M-V": 2.15, "PBE0-D3(BJ)": 2.52, "r²SCAN-D4": 2.6, "B2GP-PLYP-D3(BJ)": 2.53, "CCSD(T)": 2.29}, {"member": "e⁻ + SiH(SiH3)2 → Si(SiH3)2 + H⁻", "ωB97M-V": 2.19, "PBE0-D3(BJ)": 2.55, "r²SCAN-D4": 2.61, "B2GP-PLYP-D3(BJ)": 2.57, "CCSD(T)": 2.35}], "agreement": {"margin": 0.05, "all methods": {"on_each_member's_sign": {"agree": 3, "disagree": 0}, "on_each_pair's_order": {"agree": 2, "disagree": 0, "too_close_to_tell": 1}}, "PBE0-D3(BJ) against ωB97M-V": {"on_each_member's_sign": {"agree": 3, "disagree": 0}, "on_each_pair's_order": {"agree": 2, "disagree": 0, "too_close_to_tell": 1}, "mean_difference": 0.377, "mean_absolute_difference_as_percent_of_the_mean_size": 17.7, "mean_absolute_difference_in_changes_between_members_as_percent_of_their_mean_size": 28.6}, "r²SCAN-D4 against ωB97M-V": {"on_each_member's_sign": {"agree": 3, "disagree": 0}, "on_each_pair's_order": {"agree": 2, "disagree": 0, "too_close_to_tell": 1}, "mean_difference": 0.453, "mean_absolute_difference_as_percent_of_the_mean_size": 21.3, "mean_absolute_difference_in_changes_between_members_as_percent_of_their_mean_size": 50.0}, "B2GP-PLYP-D3(BJ) against ωB97M-V": {"on_each_member's_sign": {"agree": 3, "disagree": 0}, "on_each_pair's_order": {"agree": 2, "disagree": 0, "too_close_to_tell": 1}, "mean_difference": 0.383, "mean_absolute_difference_as_percent_of_the_mean_size": 18.0, "mean_absolute_difference_in_changes_between_members_as_percent_of_their_mean_size": 7.1}, "CCSD(T) against ωB97M-V": {"on_each_member's_sign": {"agree": 3, "disagree": 0}, "on_each_pair's_order": {"agree": 2, "disagree": 0, "too_close_to_tell": 1}, "mean_difference": 0.153, "mean_absolute_difference_as_percent_of_the_mean_size": 7.2, "mean_absolute_difference_in_changes_between_members_as_percent_of_their_mean_size": 14.3}}}, {"quantity": "the threshold at 0 K of dissociative ionisation, in eV", "methods_and_checks": ["A threshold is the least energy that an electron has to bring for the parts at rest, with no barrier or resonance calculated, and a negative one means that the step gives out energy. Single points in PySCF, in a triple-zeta basis with diffuse functions (quadruple zeta for CCSD(T)), on ωB97X-D3(BJ) structures, with a shared spin–orbit shift and, unless the value is vertical, zero-point energy. A member may never have been made. Each ion has the lowest form that any start reached. Other isomers weren't searched for, and may lie lower. The check that follows covers only the members that are marked as within it. On 16 measured thresholds of dissociative ionisation (of halomethanes, three hydrides and three carbonyls), ωB97M-V is off by a mean of 0.25 eV (2.1%), which passes the limit of 3% that was set beforehand, as do its trends."], "members": [{"member": "e⁻ + SiH3 → SiH2⁺ + H + 2 e⁻", "ωB97M-V": 11.86, "PBE0-D3(BJ)": 11.96, "r²SCAN-D4": 12.09, "B2GP-PLYP-D3(BJ)": 11.85, "CCSD(T)": 12.03}, {"member": "e⁻ + Si2H5 → SiH3SiH⁺ + H + 2 e⁻", "ωB97M-V": 11.16, "PBE0-D3(BJ)": 11.25, "r²SCAN-D4": 11.38, "B2GP-PLYP-D3(BJ)": 11.16, "CCSD(T)": 11.32}, {"member": "e⁻ + SiH(SiH3)2 → Si(SiH3)2⁺ + H + 2 e⁻", "ωB97M-V": 10.8, "PBE0-D3(BJ)": 10.85, "r²SCAN-D4": 10.98, "B2GP-PLYP-D3(BJ)": 10.79, "CCSD(T)": 10.96}], "agreement": {"margin": 0.05, "all methods": {"on_each_member's_sign": {"agree": 3, "disagree": 0}, "on_each_pair's_order": {"agree": 3, "disagree": 0}}, "PBE0-D3(BJ) against ωB97M-V": {"on_each_member's_sign": {"agree": 3, "disagree": 0}, "on_each_pair's_order": {"agree": 3, "disagree": 0}, "mean_difference": 0.08, "mean_absolute_difference_as_percent_of_the_mean_size": 0.7, "mean_absolute_difference_in_changes_between_members_as_percent_of_their_mean_size": 4.7}, "r²SCAN-D4 against ωB97M-V": {"on_each_member's_sign": {"agree": 3, "disagree": 0}, "on_each_pair's_order": {"agree": 3, "disagree": 0}, "mean_difference": 0.21, "mean_absolute_difference_as_percent_of_the_mean_size": 1.9, "mean_absolute_difference_in_changes_between_members_as_percent_of_their_mean_size": 4.7}, "B2GP-PLYP-D3(BJ) against ωB97M-V": {"on_each_member's_sign": {"agree": 3, "disagree": 0}, "on_each_pair's_order": {"agree": 3, "disagree": 0}, "mean_difference": -0.00667, "mean_absolute_difference_as_percent_of_the_mean_size": 0.1, "mean_absolute_difference_in_changes_between_members_as_percent_of_their_mean_size": 0.9}, "CCSD(T) against ωB97M-V": {"on_each_member's_sign": {"agree": 3, "disagree": 0}, "on_each_pair's_order": {"agree": 3, "disagree": 0}, "mean_difference": 0.163, "mean_absolute_difference_as_percent_of_the_mean_size": 1.4, "mean_absolute_difference_in_changes_between_members_as_percent_of_their_mean_size": 0.9}}}, {"quantity": "the threshold at 0 K of dissociative attachment, with the electron on what remains, in eV", "methods_and_checks": ["A threshold is the least energy that an electron has to bring for the parts at rest, with no barrier or resonance calculated, and a negative one means that the step gives out energy. Single points in PySCF, in a triple-zeta basis with diffuse functions (quadruple zeta for CCSD(T)), on ωB97X-D3(BJ) structures, with a shared spin–orbit shift and, unless the value is vertical, zero-point energy. A member may never have been made. Each ion has the lowest form that any start reached. Other isomers weren't searched for, and may lie lower. Thresholds of attachment aren't checked against measurements."], "members": [{"member": "e⁻ + SiH3 → SiH2⁻ + H", "ωB97M-V": 1.84, "PBE0-D3(BJ)": 1.79, "r²SCAN-D4": 1.84, "B2GP-PLYP-D3(BJ)": 1.92, "CCSD(T)": 1.86}, {"member": "e⁻ + Si2H5 → SiH3SiH⁻ + H", "ωB97M-V": 1.38, "PBE0-D3(BJ)": 1.34, "r²SCAN-D4": 1.38, "B2GP-PLYP-D3(BJ)": 1.47, "CCSD(T)": 1.4}, {"member": "e⁻ + SiH(SiH3)2 → Si(SiH3)2⁻ + H", "ωB97M-V": 1.0, "PBE0-D3(BJ)": 0.96, "r²SCAN-D4": 0.99, "B2GP-PLYP-D3(BJ)": 1.08, "CCSD(T)": 1.03}], "agreement": {"margin": 0.05, "all methods": {"on_each_member's_sign": {"agree": 3, "disagree": 0}, "on_each_pair's_order": {"agree": 3, "disagree": 0}}, "PBE0-D3(BJ) against ωB97M-V": {"on_each_member's_sign": {"agree": 3, "disagree": 0}, "on_each_pair's_order": {"agree": 3, "disagree": 0}, "mean_difference": -0.0433, "mean_absolute_difference_as_percent_of_the_mean_size": 3.1, "mean_absolute_difference_in_changes_between_members_as_percent_of_their_mean_size": 1.2}, "r²SCAN-D4 against ωB97M-V": {"on_each_member's_sign": {"agree": 3, "disagree": 0}, "on_each_pair's_order": {"agree": 3, "disagree": 0}, "mean_difference": -0.00333, "mean_absolute_difference_as_percent_of_the_mean_size": 0.2, "mean_absolute_difference_in_changes_between_members_as_percent_of_their_mean_size": 1.2}, "B2GP-PLYP-D3(BJ) against ωB97M-V": {"on_each_member's_sign": {"agree": 3, "disagree": 0}, "on_each_pair's_order": {"agree": 3, "disagree": 0}, "mean_difference": 0.0833, "mean_absolute_difference_as_percent_of_the_mean_size": 5.9, "mean_absolute_difference_in_changes_between_members_as_percent_of_their_mean_size": 1.2}, "CCSD(T) against ωB97M-V": {"on_each_member's_sign": {"agree": 3, "disagree": 0}, "on_each_pair's_order": {"agree": 3, "disagree": 0}, "mean_difference": 0.0233, "mean_absolute_difference_as_percent_of_the_mean_size": 1.7, "mean_absolute_difference_in_changes_between_members_as_percent_of_their_mean_size": 1.2}}}]}